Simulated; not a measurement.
{"step": "RuCl(CO)2* → Ru(CO)2* + Cl*", "face": "RuAl(100)", "about": "Part of a network of reactions for the thermal atomic layer deposition of RuAl on itself. The slab was cut from the crystal at rev-vdW-DF2's lattice (a = 2.993 Å), and is 8.8 Å thick, with its lowest 57% of atoms held and Al outermost. In rev-vdW-DF2 it had the lowest surface energy of 8 endings of 5 low-index faces that aren't polar, each in its smallest cell, at chemical potentials midway between those of the film's equilibria with its two neighbouring solids. In rev-vdW-DF2's tests of this slab with Cl, CO and an adatom, a finer k-mesh than the energies' moved an energy of adsorption by up to 0.02 eV (0.9%), a wider cell (where the site was the same) by 0.02 eV (0.9%), and more held layers by 0.02 eV (1.2%), where the percentages are of those energies' mean size.", "method": "Plane-wave PAW DFT in our DFT code. rev-vdW-DF2 made the structures and vibrations, from starts that learned potentials proposed, and r²SCAN+rVV10, optB88-vdW and RPBE are single points on those structures. optB88-vdW is close kin to rev-vdW-DF2, so their agreement shows little, and RPBE has no dispersion, so it binds large fragments too weakly. A star marks what is adsorbed. Each fragment is alone in its cell on a clean face, where a film that grows is crowded and rough. Energies are electronic, with no zero-point energy unless they say so. The slab is Al48Ru36, with its lowest 48 atoms held, in a cell of 1.07 nm² by 25 Å, with a dipole correction. Its k-mesh is 2×2 shifted for structures and 3×3 for energies, which are extrapolated from a Gaussian smearing of 0.2 eV. Each energy had a search for lower electronic states. rev-vdW-DF2's also tested for a magnet, and the other methods have spin only where it found one. Wavenumbers are with the slab held still, so by the reduced mass the stretch of a bond to one of its atoms is too low, by up to about half where that atom is much the lighter. Reactants and products are each at their lowest found, and apart, from runs that aren't among those timed here. Atoms count as bonded within 1.22 times the sum of their covalent radii plus 0.1 Å, and hollows of different stacking aren't told apart.", "search": "The learned potential PET-MAD began 18 scans and 40 guesses with the bonds half made, and refined the lowest, which it also tried at 24 other places. Another learned potential climbed from 32 copies of the lowest tops. DFT tried 2 of the lowest paths, and a lower one may exist. Moves between sites and conformers are taken to be faster than the step. One calculator jumped between all these structures, which is the likely cause of any warning on its trajectory's energy.", "known_errors": ["Against 15 barriers of small molecules on Ru, Rh, Ir and NiAl, derived from measurements (three are those of functionals that match molecular beams, one of them RPBE), the mean absolute error was 0.41 eV (46% of the mean size) in rev-vdW-DF2, 0.50 (55%) in r²SCAN+rVV10, 0.35 (39%) in optB88-vdW and 0.16 (18%) in RPBE. On average rev-vdW-DF2 put the 7 from the gas 0.56 eV (77%) too low, the 5 splittings on the surface 0.29 eV (31%) too low and the 3 recombinations 0.28 eV (22%) too high. In rev-vdW-DF2, 29 differences between them of over 0.2 eV (0.87 on average) were 58% off, and 86% had the right sign. So rev-vdW-DF2 missed our pass mark (0.2 eV and 25%, with differences under 50% off and 85% right in sign). RPBE met it. Trends between faces are barely tested. No measured case had a halogen, a precursor or a large ligand, or was on Mo or a silicide.", "In all 26 whole reactions that were checked against tabulated enthalpies (of metal halides, carbonyls and RuO₄), all four methods put the way from the gaseous precursor to the film too far uphill, by a mean 1.6 to 1.9 eV a molecule (47% to 57% of the mean size). Their spread doesn't show this error, and how it's shared among the steps is unknown.", "A random 162 steps were searched again on PET-MAD alone, about three times as hard and from another seed. In rev-vdW-DF2 its top was over 0.1 eV lower (about 14% of a typical barrier) in 24, and that much higher in 11. Only 10 of the lower ones were converged saddles that lead to the products, and those were at most 0.5 eV lower.", "As a test of the program alone, VASP made r²SCAN+rVV10 single points on the same structures for 1099 steps of smaller fragments without spin. Its barriers differed from our DFT code's by a mean 0.004 eV (0.6% of their mean size), and by at most 0.03."], "outcome": "The top is a saddle that was converged on DFT's forces, with a negative curvature along its mode. DFT relaxations from its two sides gave the structures before and after it. Those could stop at 0.05 eV/Å, so either may be a shelf and no true minimum.", "top_above_the_reactants_eV": {"rev-vdW-DF2": 0.2, "r²SCAN+rVV10": 0.27, "optB88-vdW": 0.19, "RPBE": 0.15, "range": "0.12 eV, 59% of their mean size (0.08 eV without RPBE)"}, "reaction_energy_eV": {"rev-vdW-DF2": -0.35, "r²SCAN+rVV10": -0.25, "optB88-vdW": -0.38, "RPBE": -0.52, "range": "0.27 eV, 72% of their mean size (0.13 eV without RPBE)", "signs": "agree"}, "rates": {"about": "By transition-state theory, at kT/h over the highest in free energy of the top and the two sides, with no tunnelling, diffusion or count of equivalent paths. Where two fragments meet, a constant is per site, and is to be multiplied by both coverages. The adsorbate's atoms vibrate harmonically on a rigid slab, with imaginary modes and those under 50 cm⁻¹ raised to that, which understates the entropy of what is loosely bound.", "°C": [200, 300, 400], "forward": {"rev-vdW-DF2_zero_point_change_to_the_top_eV": -0.01, "rev-vdW-DF2_prefactor_over_the_top_at_300_°C_per_s": "4.4e+12", "log10_rate_constant_per_s": {"rev-vdW-DF2": [10.6, 11.0, 11.3], "r²SCAN+rVV10": [9.9, 10.4, 10.8], "optB88-vdW": [10.8, 11.1, 11.4], "RPBE": [11.1, 11.4, 11.6], "range": [1.2, 1.0, 0.8], "range_without_RPBE": [0.9, 0.7, 0.6]}}, "backward": {"rev-vdW-DF2_zero_point_change_to_the_top_eV": 0.0, "rev-vdW-DF2_prefactor_over_the_top_at_300_°C_per_s": "1.4e+12", "log10_rate_constant_per_s": {"rev-vdW-DF2": [6.4, 7.4, 8.1], "r²SCAN+rVV10": [6.7, 7.7, 8.3], "optB88-vdW": [6.2, 7.2, 7.9], "RPBE": [5.0, 6.3, 7.1], "range": [1.7, 1.4, 1.2], "range_without_RPBE": [0.5, 0.5, 0.4]}}}, "in_rev-vdW-DF2": {"apart": {"RuCl(CO)2*": "Ru to 4 Al and 1 Ru; Cl to 1 Al", "Ru(CO)2*": "Ru to 4 Al and 1 Ru", "Cl*": "Cl to 1 Al"}, "along_the_path": {"before": {"eV_against_the_top_on_the_structures_mesh": -0.2, "parting_Ru1–Cl6_Å": 2.66, "bonded": "Ru to 4 Al and 1 Ru; Cl to 1 Al"}, "top": {"eV_against_the_top_on_the_structures_mesh": 0.0, "parting_Ru1–Cl6_Å": 3.25, "bonded": "Ru to 4 Al and 1 Ru; Cl to 2 Al"}, "after": {"eV_against_the_top_on_the_structures_mesh": -0.35, "parting_Ru1–Cl6_Å": 4.87, "bonded": "Ru to 4 Al and 1 Ru; Cl to 1 Al"}}, "at_the_top": {"bonds_to_the_slab_Å": {"Ru1–Al(s)": [2.44, 2.58, 2.59, 2.73], "Ru1–Ru(s)": [3.0], "Cl6–Al(s)": [2.34, 2.78]}, "own_bonds_Å": {"Ru1–C2": 1.9, "C2–O3": 1.17, "Ru1–C4": 1.9, "C4–O5": 1.17}, "bader_charge_e": -2.53, "bader_charges_e": {"Ru1": -0.9, "C2": 0.74, "O3": -1.15, "C4": 0.73, "O5": -1.14, "Cl6": -0.82}, "work_function_eV": {"clean": 3.36, "with_it": 4.99}, "d_band_centre_of_the_bonded_atoms_when_clean_eV": -1.24, "largest_move_of_a_slab_atom_Å": 0.16, "wavenumbers_cm-1": "74i 37 44 55 74 81 119 122 162 222 357 398 440 483 485 510 1875 1906", "structure_Å": "Ru1 0.00 0.00 1.67; C2 1.34 0.93 2.63; O3 2.09 1.61 3.22; C4 -1.58 0.15 2.71; O5 -2.52 0.36 3.37; Cl6 1.32 -2.92 2.21; Ru(s) 0.01 -0.18 -1.33; Al(s) -0.42 1.87 0.16; Al(s) 2.04 0.25 0.10; Al(s) -2.02 -0.57 0.14; Al(s) 0.46 -2.22 0.15; Al(s) 2.83 -3.86 0.07"}}, "run_times": ["a search for a fragment's poses with the learned potential PET-MAD (90 atoms): 506 s on 16 vCPUs (AMD EPYC).", "a search for a step's saddles with the learned potential PET-MAD (90 atoms): 769 s on 16 vCPUs (AMD EPYC).", "rev-vdW-DF2 search for a saddle and its ends in our DFT code, with the learned potential PET-MAD choosing the steps, 2 runs (90 atoms): 313 to 1,158 s each on 16 vCPUs (AMD EPYC, Intel Xeon).", "rev-vdW-DF2 relaxation of a slab in our DFT code (84 atoms): 28 s on 16 vCPUs (AMD EPYC).", "rev-vdW-DF2 single point on a slab in our DFT code, with a search for lower electronic states, 3 runs (84 to 90 atoms): 19 to 346 s each on 16 vCPUs (AMD EPYC).", "r²SCAN+rVV10 single point on a slab in our DFT code, with a search for lower electronic states, 2 runs (84 to 90 atoms): 89 to 175 s each on 16 vCPUs (AMD EPYC, Intel Xeon).", "optB88-vdW single point on a slab in our DFT code, with a search for lower electronic states, 2 runs (84 to 90 atoms): 39 to 42 s each on 16 vCPUs (AMD EPYC).", "RPBE single point on a slab in our DFT code, with a search for lower electronic states, 2 runs (84 to 90 atoms): 21 to 32 s each on 16 vCPUs (AMD EPYC).", "searches for saddles and their ends with a learned potential, and not DFT (90 atoms): 25 s on one shared H100.", "rev-vdW-DF2 force constants of an adsorbate by finite differences in our DFT code (90 atoms): 767 s on 16 vCPUs (Intel Xeon)."]}